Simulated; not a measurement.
{"formula": "Li2Au5Cd", "space_group": "I4/mmm", "property": "Mössbauer parameters", "of": {"nucleus": "197Au"}, "method": {"name": "r²SCAN", "program": "dft", "known_error": "Those of linear gold(I) were 11 to 38% too small, and those of square-planar gold(III) up to 1.9 mm/s off, most of all where the measured one is near zero."}, "notes": ["Spin–orbit coupling is left out, which can move the gradients at and beside Au. In our tests it moved some heavy elements' by next to nothing, and Bi's in Bi₂Se₃ by over half.", "Where the asymmetry is near 1, the signs and Vzz's axis say little."], "structure": {"cell": {"a": 5.756, "c": 8.073}, "sites": [["Li", "4c", 0, 0.5, 0], ["Au", "2a", 0, 0, 0], ["Au", "8f", 0.25, 0.25, 0.25], ["Cd", "2b", 0, 0, 0.5]], "relaxed_in": "r²SCAN", "starting_structure": "a calculated one from the Alexandria database"}, "values": {"sites": {"Au1": {"isomer_shift_mm_per_s": null, "quadrupole_splitting_mm_per_s": -1.08, "Vzz_1e21_V_per_m2": -10.2, "asymmetry": 0, "Vzz_axis": "along c"}, "Au2": {"isomer_shift_mm_per_s": null, "quadrupole_splitting_mm_per_s": 1.27, "Vzz_1e21_V_per_m2": 10.5, "asymmetry": 0.96, "Vzz_axis": "at 26° to its shortest bond (to Cd)"}}}, "ground_state": {"method": "r²SCAN", "program": "dft", "energy_above_hull_meV_per_atom": 16, "magnetic_order": "none"}, "notes_on_the_results": {"notes": ["The parameters are for atoms at rest. Velocities are for the γ ray of 77.3 keV. The splitting has the sign of eQVzz, for the ground level's tabulated quadrupole moment Q of +547 mb (Stone, IAEA, INDC(NDS)-0833, 2021). A site's number counts its element's sites in the structure's order.", "At Au1 the isomer shift comes out as +0.79 mm/s.", "At Au2 the isomer shift comes out as +1.75 mm/s.", "By Löwdin's projections in the DFT code, Au1's d orbitals hold 9.78 electrons, and dxy + dx²−y² − (dxz + dyz)/2 − dz² is +0.03, with z along the axis of Vzz; Au2's d orbitals hold 9.79 electrons, and dxy + dx²−y² − (dxz + dyz)/2 − dz² is −0.01, with z along the axis of Vzz. These counts move charge from anions to cations, so they compare only between sites with like neighbours, and to about 0.03 electron. A positive imbalance makes Vzz more positive, but uneven p orbitals, which aren't counted, often outweigh it.", "The isomer shift is against a source in Pt, from the density at the nucleus by a straight line that is fitted to the measured shifts of 12 sites. It misses those by nearly a fifth of their range, so the shift isn't given as a value."]}, "run_times": {"this_property": ["r²SCAN single point with electric field gradients (8 atoms, 14×14×14 k-mesh): 61 s on 4 vCPUs (Intel Xeon).", "r²SCAN single point with electric field gradients on a coarser k-mesh as a check (8 atoms, 11×11×11 k-mesh): 51 s on 4 vCPUs (Intel Xeon).", "r²SCAN single point (8 atoms, 9×9×9 k-mesh): 12 s on 4 vCPUs (AMD EPYC).", "Together these used 8.3 vCPU-minutes."]}}